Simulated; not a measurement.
{"formula": "Sr6CaZr(BO3)6", "space_group": "R-3", "property": "infrared spectrum", "method": {"name": "r²SCAN, from the harmonic vibrations at Γ and the Born charges", "program": "dft", "known_error": "In our tests of r²SCAN on 200 measured infrared and Raman lines of 41 crystals, half of the frequencies were within 1.6% and nine in ten within 7%, soft ones worst, but no intensity was compared with a measurement."}, "notes": ["By symmetry, the optical modes are 15Ag + 15Eg, seen in Raman spectra alone; and 16Au + 16Eu, seen in infrared spectra alone.", "Only a few kinds of bond are examined in naming a mode's motion, so it may also stretch others.", "The lines are at their harmonic, transverse frequencies. Stability away from Γ wasn't calculated. Intensities are areas, averaged over directions and for a mole of the formula as it's written. A relative one has the largest as 100, and is null where symmetry forbids the line. Brackets give the direction of the field that is absorbed. Only the main shares of the kinetic energy are given.", "The remaining notes are on the crystal's structure and ground state.", "The gap in r²SCAN is typically 20 to 30% too narrow, by our tests."], "caution": "Some of these results are doubtful; see the notes after them.", "structure": {"cell": {"a": 12.298, "c": 9.349}, "sites": [["Sr", "18f", 0.0365, 0.4664, 0.3133], ["Ca", "3a", 0, 0, 0], ["Zr", "3b", 0, 0, 0.5], ["B", "18f", 0.0598, 0.1968, 0.2371], ["O", "18f", 0.006, 0.264, 0.1906], ["O", "18f", 0.0353, 0.8673, 0.1531], ["O", "18f", 0.0449, 0.1601, 0.3819]], "relaxed_in": "r²SCAN", "starting_structure": "a calculated one from the Materials Cloud three-dimensional crystals database, as copied in the data set Massive Atomic Diversity"}, "values": {"infrared_active_lines": 32, "strongest_line_cm-1": 1158, "its_intensity_km_per_mol": 7068, "total_intensity_km_per_mol": 25673, "highest_polar_longitudinal_frequency_cm-1": 1380, "lines": [{"frequency_cm-1": 81, "symmetry": "Ag", "relative_intensity": null, "raman_active": true, "kinetic_energy": "Sr 69%, O 30%"}, {"frequency_cm-1": 81, "symmetry": "Au (∥ c)", "relative_intensity": 0, "raman_active": false, "kinetic_energy": "Sr 79%, O 19%"}, {"frequency_cm-1": 88, "symmetry": "Eu (⊥ c)", "relative_intensity": 2, "raman_active": false, "kinetic_energy": "Sr 84%"}, {"frequency_cm-1": 96, "symmetry": "Eg", "relative_intensity": null, "raman_active": true, "kinetic_energy": "Sr 93%"}, {"frequency_cm-1": 98, "symmetry": "Ag", "relative_intensity": null, "raman_active": true, "kinetic_energy": "Sr 82%, O 17%"}, {"frequency_cm-1": 108, "symmetry": "Au (∥ c)", "relative_intensity": 5, "raman_active": false, "kinetic_energy": "O 49%, Sr 35%"}, {"frequency_cm-1": 115, "symmetry": "Eu (⊥ c)", "relative_intensity": 4, "raman_active": false, "kinetic_energy": "Sr 67%, O 22%"}, {"frequency_cm-1": 127, "symmetry": "Eg", "relative_intensity": null, "raman_active": true, "kinetic_energy": "Sr 86%"}, {"frequency_cm-1": 134, "symmetry": "Ag", "relative_intensity": null, "raman_active": true, "kinetic_energy": "O 65%, Sr 27%", "motion": "shifts BO₃ groups"}, {"frequency_cm-1": 144, "symmetry": "Au (∥ c)", "relative_intensity": 0, "raman_active": false, "kinetic_energy": "Sr 65%, Zr 23%"}, {"frequency_cm-1": 145, "symmetry": "Eu (⊥ c)", "relative_intensity": 4, "raman_active": false, "kinetic_energy": "O 50%, Zr 22%, Sr 20%"}, {"frequency_cm-1": 148, "symmetry": "Ag", "relative_intensity": null, "raman_active": true, "kinetic_energy": "Sr 92%"}, {"frequency_cm-1": 155, "symmetry": "Eg", "relative_intensity": null, "raman_active": true, "kinetic_energy": "Sr 62%, O 34%"}, {"frequency_cm-1": 166, "symmetry": "Eu (⊥ c)", "relative_intensity": 6, "raman_active": false, "kinetic_energy": "O 59%, Sr 23%"}, {"frequency_cm-1": 171, "symmetry": "Au (∥ c)", "relative_intensity": 0, "raman_active": false, "kinetic_energy": "O 50%, Ca 26%, Sr 15%"}, {"frequency_cm-1": 174, "symmetry": "Ag", "relative_intensity": null, "raman_active": true, "kinetic_energy": "O 80%"}, {"frequency_cm-1": 175, "symmetry": "Eg", "relative_intensity": null, "raman_active": true, "kinetic_energy": "O 60%, Sr 29%", "motion": "shifts BO₃ groups"}, {"frequency_cm-1": 186, "symmetry": "Eu (⊥ c)", "relative_intensity": 16, "raman_active": false, "kinetic_energy": "O 56%, Ca 22%"}, {"frequency_cm-1": 194, "symmetry": "Eg", "relative_intensity": null, "raman_active": true, "kinetic_energy": "O 83%", "motion": "turns BO₃ groups"}, {"frequency_cm-1": 198, "symmetry": "Au (∥ c)", "relative_intensity": 2, "raman_active": false, "kinetic_energy": "O 75%, Sr 18%"}, {"frequency_cm-1": 210, "symmetry": "Eu (⊥ c)", "relative_intensity": 5, "raman_active": false, "kinetic_energy": "O 61%, Ca 18%, Sr 16%"}, {"frequency_cm-1": 214, "symmetry": "Au (∥ c)", "relative_intensity": 1, "raman_active": false, "kinetic_energy": "O 43%, Zr 30%, Sr 19%"}, {"frequency_cm-1": 232, "symmetry": "Eg", "relative_intensity": null, "raman_active": true, "kinetic_energy": "O 85%", "motion": "turns BO₃ groups"}, {"frequency_cm-1": 232, "symmetry": "Ag", "relative_intensity": null, "raman_active": true, "kinetic_energy": "O 85%"}, {"frequency_cm-1": 236, "symmetry": "Eu (⊥ c)", "relative_intensity": 5, "raman_active": false, "kinetic_energy": "O 73%, Sr 16%", "motion": "turns BO₃ groups"}, {"frequency_cm-1": 248, "symmetry": "Au (∥ c)", "relative_intensity": 3, "raman_active": false, "kinetic_energy": "O 82%", "motion": "turns BO₃ groups"}, {"frequency_cm-1": 255, "symmetry": "Ag", "relative_intensity": null, "raman_active": true, "kinetic_energy": "O 79%", "motion": "shifts BO₃ groups"}, {"frequency_cm-1": 263, "symmetry": "Au (∥ c)", "relative_intensity": 10, "raman_active": false, "kinetic_energy": "O 47%, Ca 44%"}, {"frequency_cm-1": 266, "symmetry": "Eg", "relative_intensity": null, "raman_active": true, "kinetic_energy": "O 86%", "motion": "shifts BO₃ groups"}, {"frequency_cm-1": 272, "symmetry": "Eu (⊥ c)", "relative_intensity": 5, "raman_active": false, "kinetic_energy": "O 51%, Ca 23%"}, {"frequency_cm-1": 292, "symmetry": "Eg", "relative_intensity": null, "raman_active": true, "kinetic_energy": "O 89%", "motion": "turns BO₃ groups"}, {"frequency_cm-1": 307, "symmetry": "Eu (⊥ c)", "relative_intensity": 2, "raman_active": false, "kinetic_energy": "O 75%", "motion": "turns BO₃ groups"}, {"frequency_cm-1": 327, "symmetry": "Au (∥ c)", "relative_intensity": 0, "raman_active": false, "kinetic_energy": "O 74%"}, {"frequency_cm-1": 329, "symmetry": "Eg", "relative_intensity": null, "raman_active": true, "kinetic_energy": "O 90%", "motion": "shifts BO₃ groups"}, {"frequency_cm-1": 345, "symmetry": "Au (∥ c)", "relative_intensity": 19, "raman_active": false, "kinetic_energy": "O 75%, Zr 19%"}, {"frequency_cm-1": 355, "symmetry": "Ag", "relative_intensity": null, "raman_active": true, "kinetic_energy": "O 91%", "motion": "turns BO₃ groups"}, {"frequency_cm-1": 357, "symmetry": "Eu (⊥ c)", "relative_intensity": 18, "raman_active": false, "kinetic_energy": "O 66%, Zr 27%"}, {"frequency_cm-1": 372, "symmetry": "Ag", "relative_intensity": null, "raman_active": true, "kinetic_energy": "O 89%"}, {"frequency_cm-1": 573, "symmetry": "Au (∥ c)", "relative_intensity": 0, "raman_active": false, "kinetic_energy": "O 91%", "motion": "bends BO₃ groups"}, {"frequency_cm-1": 574, "symmetry": "Eg", "relative_intensity": null, "raman_active": true, "kinetic_energy": "O 91%", "motion": "bends BO₃ groups"}, {"frequency_cm-1": 575, "symmetry": "Eu (⊥ c)", "relative_intensity": 3, "raman_active": false, "kinetic_energy": "O 91%", "motion": "bends BO₃ groups"}, {"frequency_cm-1": 577, "symmetry": "Ag", "relative_intensity": null, "raman_active": true, "kinetic_energy": "O 93%", "motion": "bends BO₃ groups"}, {"frequency_cm-1": 616, "symmetry": "Au (∥ c)", "relative_intensity": 0, "raman_active": false, "kinetic_energy": "O 88%", "motion": "bends BO₃ groups"}, {"frequency_cm-1": 624, "symmetry": "Eg", "relative_intensity": null, "raman_active": true, "kinetic_energy": "O 88%", "motion": "bends BO₃ groups"}, {"frequency_cm-1": 630, "symmetry": "Eu (⊥ c)", "relative_intensity": 3, "raman_active": false, "kinetic_energy": "O 89%", "motion": "bends BO₃ groups"}, {"frequency_cm-1": 635, "symmetry": "Ag", "relative_intensity": null, "raman_active": true, "kinetic_energy": "O 83%, B 17%", "motion": "bends BO₃ groups"}, {"frequency_cm-1": 737, "symmetry": "Eu (⊥ c)", "relative_intensity": 16, "raman_active": false, "kinetic_energy": "B 80%, O 20%", "motion": "bends BO₃ groups"}, {"frequency_cm-1": 744, "symmetry": "Au (∥ c)", "relative_intensity": 0, "raman_active": false, "kinetic_energy": "B 78%, O 21%", "motion": "bends BO₃ groups"}, {"frequency_cm-1": 754, "symmetry": "Eg", "relative_intensity": null, "raman_active": true, "kinetic_energy": "B 77%, O 22%", "motion": "bends BO₃ groups"}, {"frequency_cm-1": 760, "symmetry": "Ag", "relative_intensity": null, "raman_active": true, "kinetic_energy": "B 75%, O 25%", "motion": "bends BO₃ groups"}, {"frequency_cm-1": 926, "symmetry": "Au (∥ c)", "relative_intensity": 9, "raman_active": false, "kinetic_energy": "O 96%", "motion": "stretches B–O"}, {"frequency_cm-1": 933, "symmetry": "Eu (⊥ c)", "relative_intensity": 3, "raman_active": false, "kinetic_energy": "O 98%", "motion": "stretches B–O symmetrically"}, {"frequency_cm-1": 937, "symmetry": "Eg", "relative_intensity": null, "raman_active": true, "kinetic_energy": "O 98%", "motion": "stretches B–O symmetrically"}, {"frequency_cm-1": 961, "symmetry": "Ag", "relative_intensity": null, "raman_active": true, "kinetic_energy": "O 100%", "motion": "stretches B–O symmetrically"}, {"frequency_cm-1": 1158, "symmetry": "Au (∥ c)", "relative_intensity": 100, "raman_active": false, "kinetic_energy": "B 74%, O 25%", "motion": "stretches B–O antisymmetrically"}, {"frequency_cm-1": 1163, "symmetry": "Eg", "relative_intensity": null, "raman_active": true, "kinetic_energy": "B 72%, O 28%", "motion": "stretches B–O antisymmetrically"}, {"frequency_cm-1": 1197, "symmetry": "Eu (⊥ c)", "relative_intensity": 25, "raman_active": false, "kinetic_energy": "B 72%, O 28%", "motion": "stretches B–O antisymmetrically"}, {"frequency_cm-1": 1273, "symmetry": "Ag", "relative_intensity": null, "raman_active": true, "kinetic_energy": "B 68%, O 32%", "motion": "stretches B–O antisymmetrically"}, {"frequency_cm-1": 1321, "symmetry": "Eu (⊥ c)", "relative_intensity": 93, "raman_active": false, "kinetic_energy": "B 74%, O 26%", "motion": "stretches B–O antisymmetrically"}, {"frequency_cm-1": 1335, "symmetry": "Ag", "relative_intensity": null, "raman_active": true, "kinetic_energy": "B 74%, O 26%", "motion": "stretches B–O antisymmetrically"}, {"frequency_cm-1": 1338, "symmetry": "Eg", "relative_intensity": null, "raman_active": true, "kinetic_energy": "B 73%, O 27%", "motion": "stretches B–O antisymmetrically"}, {"frequency_cm-1": 1352, "symmetry": "Au (∥ c)", "relative_intensity": 0, "raman_active": false, "kinetic_energy": "B 73%, O 27%", "motion": "stretches B–O antisymmetrically"}]}, "ground_state": {"method": "r²SCAN", "program": "dft", "energy_above_hull_meV_per_atom": 0, "magnetic_order": "none"}, "notes_on_the_results": {"notes": ["The second strongest line, at 1321 cm⁻¹, is 93% as strong as the strongest, so a small error could make them change places.", "The Born charges, as means over directions and each element's atoms, are 2.49 for Sr, 2.40 for Ca, 5.07 for Zr, 2.12 for B and −1.95 for O. A line's dipole needn't follow from the mean Born charges, since their principal values run from 0.66 to 3.08 for B and from −3.48 to −1.31 for O."]}, "run_times": {"this_property": ["r²SCAN DFPT Γ-point phonons, permittivity and Born charges with their ground state (32 atoms, 3×3×3 k-mesh, further k-points of its own for the field's response): 59 s on 16 vCPUs (AMD EPYC)."]}}